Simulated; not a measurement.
{"formula": "LiLaF4", "space_group": "I4_1/a", "property": "band gap", "method": {"name": "HSE06, without phonons or spin–orbit coupling, but for the values that name the coupling", "program": "dft"}, "caution": "The crystal's structure or ground state is in some doubt; see the notes after the results.", "structure": {"origin_choice": 2, "cell": {"a": 5.313, "c": 11.644}, "sites": [["Li", "4a", 0, 0.25, 0.125], ["La", "4b", 0, 0.25, 0.625], ["F", "16f", 0.1503, 0.0228, 0.7957]], "relaxed_in": "r²SCAN", "starting_structure": "a calculated one, made by putting other elements into a structure from the Materials Project or the Crystallography Open Database and relaxing it with the learned potential PET-OMat"}, "values": {"band_gap_eV": 9.93, "gap_type": "direct", "valence_top_at": "Γ", "conduction_bottom_at": "Γ", "least_direct_gap_eV": 9.93, "band_gap_with_spin_orbit_eV": 9.84}, "ground_state": {"method": "r²SCAN", "program": "dft", "energy_above_hull_meV_per_atom": 43, "band_gap_eV": 7.56, "magnetic_order": "none"}, "notes_on_the_results": {"notes": ["The gap with spin–orbit coupling is HSE06's, less the 0.09 eV that the coupling takes from the gap in r²SCAN on this structure.", "The remaining notes are on the crystal's structure and ground state.", "Learned potentials relaxed some other structures of this formula and put them higher, and DFT didn't calculate them, so one may still be lower."], "on_the_method": {"known_error": "In our tests on 19 halides to which it gave over 6 eV, HSE06 was 2 eV narrower than the measured gap on average."}}, "run_times": {"this_property": ["HSE06 single point with band energies (12 atoms, 32 k-points, bands at 4 k-points): 9 s on 16 vCPUs (AMD EPYC).", "r²SCAN+SOC single point with band energies (12 atoms, 75 k-points, with a search for the band edges over many further k-points): 14 s on 16 vCPUs (Intel Xeon).", "Together these used 6.1 vCPU-minutes.", "Of these, the runs added for a study of the band edges with spin–orbit coupling (methods run: r²SCAN+SOC) used 3.7 vCPU-minutes.", "A calculation may also rest on runs that weren't added for it."]}}